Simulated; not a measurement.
{"formula": "Ti6CrRu5", "space_group": "Immm", "property": "plasma frequency and Fermi velocity", "method": {"name": "r²SCAN", "program": "The DFT code and BoltzTraP2 26.3.1", "known_error": "In our tests on 28 metals, its plasma frequencies missed the measured ones by 13% in the median and were mostly too high, most of all in the magnets Fe and FeSn, at 1.7 and 2.6 times the measured."}, "notes": ["BoltzTraP2 interpolated the bands from 9786 irreducible k-points. The sums over the Fermi surface are at 300 K, without spin–orbit coupling. The plasma frequency is Drude's, unscreened. All electrons are taken to have one mean free path λ, which isn't calculated. Correlations that make electrons heavier are left out.", "These are the figures of the magnetic order that is given, and can change much with that order.", "The remaining notes are on the crystal's structure and ground state.", "r²SCAN puts the magnetic metals Cr, Fe and Co too low in energy beside many of their compounds, so one that has been made can seem unstable, most of all where that element is among its competing phases.", "r²SCAN can give a metal moments that are too large, or that the real one lacks, and can choose the wrong order."], "structure": {"cell": {"a": 4.341, "b": 6.125, "c": 13.004}, "sites": [["Ti", "4g", 0, 0.2501, 0], ["Ti", "8l", 0, 0.2498, 0.333], ["Cr", "2b", 0, 0.5, 0.5], ["Ru", "2c", 0.5, 0.5, 0], ["Ru", "4i", 0, 0, 0.1652], ["Ru", "4j", 0.5, 0, 0.333]], "relaxed_in": "r²SCAN", "starting_structure": "a calculated one from the Alexandria database"}, "values": {"plasma_frequency_eV": 4.12, "rms_fermi_velocity_1e5_m_per_s": 4.12, "resistivity_times_mean_free_path_1e-16_ohm_m2": 14.5, "lowest_plasma_frequency_eV": 3.97, "highest_plasma_frequency_eV": 4.26, "resistivity_times_mean_free_path_along_best_axis_1e-16_ohm_m2": 13.7, "resistivity_times_mean_free_path_along_worst_axis_1e-16_ohm_m2": 15.7, "spin_polarisation_of_current_percent": 17}, "ground_state": {"method": "r²SCAN", "program": "dft", "energy_above_hull_meV_per_atom": 22, "magnetic_order": "ferromagnetic"}, "notes_on_the_results": {"notes": ["The plasma frequency is 4.26 eV along b, 4.13 along a and 3.97 along c, with a root mean square of 4.12.", "The resistivity times λ is 13.7 × 10⁻¹⁶ Ω m² along b, 14.0 along a and 15.7 along c, with a harmonic mean of 14.5.", "The mean plasma frequency is 3.15 eV for the majority spin and 2.66 eV for the minority spin, which add in squares. In these sums the two spins have 0.11 and 0.44 states per eV and atom, with root-mean-square velocities of 7.13 and 2.96 × 10⁵ m/s. With one relaxation time, the current's spin polarisation is 17%, in favour of the majority spin."]}, "run_times": {"this_property": ["r²SCAN single point with band energies, 38 runs (12 atoms, 512 k-points, spin-polarised): from 23 s (bands at 77 k-points) to 74 s (bands at 516 k-points) on 16 vCPUs (AMD EPYC), summing to 34 min.", "BoltzTraP2, band interpolation and Boltzmann transport, 4 runs (12 atoms): from 8 s (14 bands, 77 irreducible k-points) to 21 s (16 bands, 1,331 irreducible k-points) on 4 vCPUs (Intel Xeon), summing to 51 s.", "BoltzTraP2, band interpolation and Boltzmann transport, 2 runs (12 atoms, 16 bands): 74 s (4,098 irreducible k-points) and 5.5 min (9,786 irreducible k-points) on 32 vCPUs (AMD EPYC).", "Together these used 13 vCPU-hours."]}}